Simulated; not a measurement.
{"formula": "Zr5Ru4Zn", "space_group": "P4/mmm", "property": "electric field gradients and quadrupole couplings", "method": {"name": "r²SCAN", "program": "dft", "known_error": "In our tests on 74 crystals, 83 quadrupole couplings of various elements lay typically 10% from the measured ones, and within 25% four times in five, though small ones can be far off."}, "notes": ["The gradients are for atoms at rest. Vzz is the tensor's principal value of largest size. A coupling is the size of eQVzz/h, for the isotope's tabulated quadrupole moment Q (Stone, IAEA, INDC(NDS)-0833, 2021). A site's number counts its element's sites in the structure's order."], "structure": {"cell": {"a": 3.267, "c": 16.408}, "sites": [["Zr", "1a", 0, 0, 0], ["Zr", "2g", 0, 0, 0.1985], ["Zr", "2g", 0, 0, 0.3963], ["Ru", "2h", 0.5, 0.5, 0.0991], ["Ru", "2h", 0.5, 0.5, 0.2977], ["Zn", "1d", 0.5, 0.5, 0.5]], "relaxed_in": "r²SCAN", "starting_structure": "a calculated one from the Alexandria database"}, "values": {"sites": {"Zr1": {"Vzz_1e21_V_per_m2": -0.19, "asymmetry": 0.0, "isotope": "91Zr", "quadrupole_coupling_size_MHz": 0.815, "highest_NQR_line_MHz": 0.245}, "Zr2": {"Vzz_1e21_V_per_m2": -0.2, "asymmetry": 0.0, "isotope": "91Zr", "quadrupole_coupling_size_MHz": 0.837, "highest_NQR_line_MHz": 0.251}, "Zr3": {"Vzz_1e21_V_per_m2": -0.76, "asymmetry": 0.0, "isotope": "91Zr", "quadrupole_coupling_size_MHz": 3.23, "highest_NQR_line_MHz": 0.969}, "Ru1": {"Vzz_1e21_V_per_m2": null}, "Ru2": {"Vzz_1e21_V_per_m2": -0.46, "asymmetry": 0.0, "isotope": "101Ru", "quadrupole_coupling_size_MHz": 5.14, "highest_NQR_line_MHz": 1.54}, "Zn": {"Vzz_1e21_V_per_m2": 3.34, "asymmetry": 0.0, "Vzz_axis": "along c", "isotope": "67Zn", "quadrupole_coupling_size_MHz": 9.84, "highest_NQR_line_MHz": 2.95}}}, "ground_state": {"method": "r²SCAN", "program": "dft", "energy_above_hull_meV_per_atom": 7, "magnetic_order": "none"}, "notes_on_the_results": {"notes": ["In 10²¹ V/m², Vzz comes out as −0.49 (asymmetry 0.00) at Ru1. That isn't given as a value, since it changes much with the k-points.", "At Zr1, Zr2, Zr3 and Ru2, a coarser mesh of k-points may change the gradient by up to a quarter, or by 0.04 × 10²¹ V/m² where it is small."]}, "run_times": {"this_property": ["r²SCAN single point with electric field gradients, 2 runs (10 atoms): 11 s (1,176 k-points) and 18 s (2,352 k-points) on 16 vCPUs (AMD EPYC)."]}}